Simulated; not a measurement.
{"formula": "Ca3Si9B36C", "space_group": "R3m", "property": "Seebeck coefficient against doping and temperature", "of": {"carriers": "holes"}, "method": {"name": "Boltzmann equation at a constant relaxation time, on HSE06's bands with spin–orbit coupling, as our own script fitted them to its levels and r²SCAN's", "program": "The DFT code and BoltzTraP2 26.3.1", "known_error": "In our only tests with gaps over 1 eV in r²SCAN, on three oxides and TiCoSb, whose gaps reach 2.2 eV, it fell short of all 14 measured coefficients, typically by a third."}, "notes": ["BoltzTraP2 interpolated the bands from 115 k-points that symmetry leaves distinct, and misses further points near the edges by about 2 meV.", "Each mass is that of one parabolic band with as many holes and the same conductivity or Seebeck coefficient.", "The values without an axis are for grains of all orientations side by side.", "While one sign of carrier conducts, the coefficient depends on how the relaxation time changes with energy, and not on its length. The second set of values has scattering in proportion to the density of states, which in doped crystals missed measurements by more, nearly always falling short, and sometimes had the wrong sign.", "The highest power factor is sought among the dopings of 10¹⁷ to 10²¹ per cm³ that give the coefficient the carriers' own sign, and leave the Fermi level within 0.5 eV of the gap.", "Doping only moves the Fermi level in the static crystal's bands, which is crude at 10²¹ per cm³. Phonon drag and polarons are left out, and whether the crystal can be so doped or so heated isn't calculated.", "The remaining notes are on the crystal's structure and ground state.", "The gap in r²SCAN is typically 20 to 30% too narrow, by our tests."], "structure": {"cell": {"a": 10.146, "c": 16.558}, "sites": [["Ca", "9b", 0.1661, 0.8339, 0], ["Si", "3a", 0, 0, 0.0945], ["Si", "3a", 0, 0, 0.2364], ["Si", "3a", 0, 0, 0.7116], ["Si", "9b", 0.1325, 0.8675, 0.2728], ["Si", "9b", 0.1999, 0.8001, 0.7288], ["B", "9b", 0.0858, 0.9142, 0.5632], ["B", "9b", 0.1432, 0.8568, 0.3982], ["B", "9b", 0.1855, 0.8145, 0.6034], ["B", "9b", 0.2366, 0.7634, 0.4367], ["B", "18c", 0.0007, 0.1783, 0.8642], ["B", "18c", 0.0069, 0.2952, 0.5518], ["B", "18c", 0.0393, 0.3631, 0.4505], ["B", "18c", 0.1603, 0.4908, 0.1356], ["C", "3a", 0, 0, 0.6006]], "relaxed_in": "r²SCAN", "starting_structure": "a guess, made by putting other elements into another crystal's structure, and relaxing or resizing it with learned potentials"}, "values": {"net_doping_per_cm3": [1e+18, 1e+19, 1e+20, 1e+21], "seebeck_coefficient_microvolt_per_K": {"300 K": [573, 376, 187, 38], "600 K": [653, 455, 259, 82], "900 K": [701, 503, 306, 125]}, "seebeck_coefficient_with_scattering_by_density_of_states_microvolt_per_K": {"300 K": [519, 323, 138, -2], "600 K": [600, 402, 207, 34], "900 K": [649, 450, 254, 72]}, "seebeck_coefficient_by_axis_microvolt_per_K": {"a": {"300 K": [573, 376, 187, 37], "600 K": [652, 454, 258, 79], "900 K": [701, 503, 306, 124]}, "c": {"300 K": [573, 376, 187, 40], "600 K": [654, 456, 260, 85], "900 K": [702, 504, 307, 125]}}, "conductivity_over_relaxation_time_1e18_per_ohm_m_s": {"300 K": [0.032, 0.32, 3.1, 20], "600 K": [0.024, 0.24, 2.3, 16], "900 K": [0.018, 0.18, 1.8, 13]}, "conductivity_over_relaxation_time_by_axis_1e18_per_ohm_m_s": {"a": {"300 K": [0.028, 0.28, 2.7, 17], "600 K": [0.021, 0.21, 2.1, 14], "900 K": [0.016, 0.16, 1.6, 12]}, "c": {"300 K": [0.039, 0.39, 3.8, 24], "600 K": [0.03, 0.3, 2.9, 20], "900 K": [0.023, 0.23, 2.2, 17]}}, "fermi_level_below_the_valence_band_top_eV": {"300 K": [-0.11, -0.05, 0.02, 0.15], "600 K": [-0.28, -0.16, -0.04, 0.13], "900 K": [-0.48, -0.3, -0.11, 0.1]}, "conductivity_mass_in_electron_masses": {"300 K": [0.88, 0.89, 0.92, 1.4], "600 K": [1.2, 1.2, 1.2, 1.8], "900 K": [1.5, 1.5, 1.6, 2.1]}, "seebeck_mass_in_electron_masses": {"300 K": [1.9, 1.9, 1.8, 1.3], "600 K": [1.7, 1.7, 1.7, 1.4], "900 K": [1.7, 1.7, 1.7, 1.6]}, "highest_power_factor_over_relaxation_time_1e10_W_per_m_K2_s": {"300 K": 11, "600 K": 19, "900 K": 24}, "doping_at_that_power_factor_per_cm3": {"300 K": 2e+20, "600 K": 3e+20, "900 K": 5e+20}, "seebeck_coefficient_at_that_power_factor_microvolt_per_K": {"300 K": 155, "600 K": 181, "900 K": 181}, "gap_of_these_bands_eV": 2.42}, "ground_state": {"method": "r²SCAN", "program": "dft", "energy_above_hull_meV_per_atom": 0, "magnetic_order": "none"}, "notes_on_the_results": {"notes": ["The bands are r²SCAN's, corrected by a fit to HSE06's own levels at 33 k-points. Near the edges the fit misses a point that is left out of it by about 4 meV, on average.", "The bands have a gap of 2.42 eV, against a gap of 1.87 eV in r²SCAN with spin–orbit coupling.", "Within 0.3 eV of their top, the valence bands have maxima at the zone-boundary point k = (0.5, 0, 0.5) (3 valleys). Here k is in the reciprocal axes of the conventional cell. Valleys with a barrier of under 15 meV between them count as one."]}, "run_times": {"this_property": ["r²SCAN+SOC single point with band energies, 6 runs (49 atoms, 3×3×3 k-mesh): from 27 s (bands at 4 k-points) to 4.3 min (bands at 82 k-points) on 16 vCPUs, summing to 9.7 min.", "Gaussian-process model of a hybrid's correction to the bands, 3 runs: 1 to 2 s each on 4 vCPUs (AMD EPYC), summing to 5 s.", "HSE06+SOC single point with band energies, 3 runs (49 atoms, 9 k-points, light settings): from 5.5 min to 11 min (both of those: bands at 9 k-points) on 32 vCPUs (Intel Xeon), summing to 25 min.", "BoltzTraP2, band interpolation and Boltzmann transport (49 atoms, 30 bands, 115 irreducible k-points): 4 s on 4 vCPUs (AMD EPYC).", "BoltzTraP2, band interpolation and search for valleys (49 atoms, 30 bands, 115 irreducible k-points): 2 s on 4 vCPUs (AMD EPYC).", "Together these used 16 vCPU-hours."]}}